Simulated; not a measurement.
{"formula": "Ba2SrAs4", "space_group": "Fdd2", "property": "point defect", "of": {"defect": "Sr vacancy"}, "method": {"name": "HSE06 supercell at one k-point, with the atoms held where r²SCAN+rVV10 left them after a search in PBEsol, and corrected for its size", "program": "VASP 6.6.1, with our DFT code for the band gap and the permittivities, and pydefect 0.10.1 for the correction"}, "notes": ["Charges from +4 to −2 were calculated, in a supercell of 56 atoms whose images lie 12.2 Å apart. There, at one mean-value k-point, away from Γ, VASP relaxed 17 defect structures with PBEsol, and then, with r²SCAN+rVV10, the best at each charge that the defect held. A relaxation stops, often at its first step in the second functional, once it is predicted to gain under 4 meV more in the first or 8 meV in the second, and that gain is counted. One that runs out of steps may have up to 50 meV left. The size correction (after Kumagai and Oba) uses a static permittivity of 13.5 to 18.7 by axis.", "Each charge's spin was chosen at a k-point that splits degenerate levels, and in PBEsol unless another came close there, so a higher one may be the true one."], "caution": "Some of these results are doubtful; see the notes after them.", "structure": {"cell": {"a": 15.409, "b": 18.753, "c": 6.078}, "sites": [["Ba", "16b", -0.0008, 0.168, 0], ["Sr", "8a", 0, 0, 0.5172], ["As", "16b", 0.0819, 0, 0.0145], ["As", "16b", 0.0943, 0.3287, 0.9967]], "relaxed_in": "r²SCAN+rVV10", "starting_structure": "a calculated one, made by putting other elements into a structure from the Materials Project or the Crystallography Open Database and relaxing it with the learned potential PET-OMat"}, "values": {"host_band_gap_eV": 1.18, "stable_charges": null, "transition_levels": [{"charges": "0/-2", "above_valence_band_eV": null, "below_conduction_band_eV": null}]}, "ground_state": {"method": "r²SCAN+rVV10", "program": "our DFT code", "energy_above_hull_meV_per_atom": 7, "magnetic_order": "none"}, "notes_on_the_results": {"notes": ["VASP then ran HSE06 on three of the defect's structures and on the perfect cell, with the atoms held. Those are the states that were stable in r²SCAN or might become so, and the hybrid hasn't tested any other charge. The valence-band top is the perfect cell's highest level, moved by r²SCAN's step from its k-point to the true top, and the gap of 1.2 eV is HSE06's by our DFT code.", "As the Fermi level rises through the gap, the defect's charge seems to go from 0 to −2. (0/−2) isn't settled: at a charge of −1, its hole might trap itself in so polar a crystal, and no distortion that would trap it was calculated. The charge of 0 may not be stable at all, since the state at a charge of −1 may lie lower. No positive state was found to be stable in the gap (though the crossing (+2/0) lies only 0.13 eV inside the valence band).", "Counting from the valence-band top, the study from r²SCAN+rVV10's energies, in the same gap, has (0/−1) not settled; (−1/−2) not settled. Not all of that study's levels are settled.", "At a charge of 0, with two unpaired electrons and 41% of the atoms' spin on two As, its 8 nearest As (at first 3.14 to 3.53 Å away) move by up to 0.2 Å outwards and 0.1 Å inwards. At a charge of −2, its 8 nearest As (at first 3.14 to 3.53 Å away) move by up to 0.2 Å outwards and 0.1 Å inwards.", "At a charge of 0 a carrier has a wide orbital, which in so small a cell gains up to 0.07 eV too much by exchange with itself, so it may be bound that much less.", "These further numbers aren't settled. By HSE06's own states, at +2, 0 and −2, (0/−2) lies 0.37 eV above the valence-band top. The energy of so spread a hole depends on the cell. At its one k-point, the perfect crystal's highest filled level lies 0.08 eV below the valence-band top, and the hole gains up to 0.07 eV by exchange with itself.", "The study in r²SCAN has these doubts, which the hybrid hasn't tested. Two or more of the vacancy's holes can bond the anions around it in many ways, and the search began from few of those. In our tests on cations' vacancies a wider one lowered some states by over 1 eV, and changed the stable charges of 25 of 38, mostly by adding a positive one low in the gap. So at the charges that hold that many holes the energy may be too high, and a stable charge or a level may be missing or wrong.", "The remaining notes are on the crystal's structure and ground state.", "At its size, the gap in r²SCAN+rVV10 is typically 20 to 40% too narrow, by our tests, and can be under half the real one."], "on_the_method": {"known_error": "This sort of defect wasn't checked systematically, but donors' levels deeper than 0.1 eV were 0.3 eV from measured ones on average, and anion vacancies' 0.5 eV."}}, "run_times": {"this_property": ["Our DFT code, r²SCAN single point, 2 runs (14 atoms): 17 s (24 k-points) and 42 s (96 k-points) on 4 vCPUs (AMD EPYC).", "Our DFT code, r²SCAN single point with band energies (14 atoms, 48 k-points, bands at 88 k-points): 30 s on 16 vCPUs (AMD EPYC).", "Our DFT code, r²SCAN single point with band energies (14 atoms, 48 k-points, bands at 4 k-points): 28 s on 4 vCPUs (AMD EPYC).", "Our DFT code, HSE06 single point with band energies (14 atoms, 45 k-points, bands at 2 k-points): 4.7 min on 16 vCPUs (AMD EPYC).", "Our DFT code, r²SCAN single point with band energies (14 atoms, 75 k-points, bands at 4 k-points): 45 s on 4 vCPUs (Intel Xeon).", "Our DFT code, r²SCAN DFPT Γ-point phonons, permittivity and Born charges with their ground state (14 atoms, 48 k-points, further k-points of its own for the field's response): 2.4 min on 16 vCPUs (AMD EPYC).", "pydefect, finite-size charge corrections, 20 runs: 1 to 3 s each on 4 vCPUs, summing to 46 s.", "Its runs, timed or not, include those on the perfect crystal, and the semilocal search for the defect's structures."]}}